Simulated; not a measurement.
{"formula": "ZrS3", "space_group": "P2_1/m", "property": "the electronic and static permittivities, Born charges and optical vibrations at Γ", "method": {"name": "the dielectric response, starting from the crystal as relaxed in r²SCAN+rVV10", "program": "our DFT code", "run_in": "r²SCAN+rVV10", "as_run": ["Our DFT code calculated the response to a field by perturbation theory in r²SCAN, and the vibrations at Γ from displacements in r²SCAN+rVV10, for the relaxed crystal."], "by_quantity": ["birefringence: r²SCAN, of the electrons alone, at long wavelengths; in size", "electronic permittivity: r²SCAN", "refractive index: r²SCAN, of the electrons alone, at long wavelengths"], "in_general": "Perturbation theory gives the electronic permittivity and, except in most magnets, the Born charges. Where it can't take the ground state's functional, another stands in. Harmonic vibrations give the ions' part. Against measurements, r²SCAN's electronic permittivity was typically 5% off (HSE06's 2%), at worst 31% high or 66% low, and the top frequency 3%. Across 120 crystals, r²SCAN's static permittivity was typically 4% off below 20, and 21% above. Our DFT code gives the electrons' response and force constants. A repeat uses VASP. Our own scripts take slopes where runs give only forces or Berry phases, impose symmetry and sum rules, find the modes, and apply Gonze and Lee's formulas."}, "notes": ["Our DFT code calculated the response to a field by perturbation theory in r²SCAN, and the vibrations at Γ from displacements in r²SCAN+rVV10, for the relaxed crystal."], "structure": {"cell": {"a": 5.147, "b": 3.637, "c": 9.014, "beta": 97.38}, "sites": [["Zr", "2e", 0.2153, 0.25, 0.3453], ["S", "2e", 0.0274, 0.25, 0.8285], ["S", "2e", 0.626, 0.25, 0.8317], ["S", "2e", 0.7375, 0.25, 0.4456]], "relaxed_in": "r²SCAN+rVV10", "starting_structure": "a calculated one from the Materials Project"}, "values": {"electronic_permittivity": "6.98 (in r²SCAN)", "static_permittivity": 10.2, "refractive_index": "2.641 (in r²SCAN)", "birefringence": "0.566 (in r²SCAN)", "lowest_optical_vibration_at_Γ_in_cm⁻¹": 83, "highest_vibration_at_Γ_without_the_longitudinal_shift_in_cm⁻¹": 537, "highest_vibration_at_Γ_with_the_longitudinal_shift_in_cm⁻¹": 537}, "notes_on_the_results": {"notes": ["Electronic permittivity ε∞, with the ions held: 8.33 along b, and from 5.38 to 7.22 in the plane of a and c, with a mean of 6.98. Well below the gap and above the vibrations, the mean gives a refractive index of 2.641, and the birefringence is 0.566. Light that passes straight through the layers has indices of 2.688 and 2.885, which differ by 0.198.", "Born charges in e, as means over directions: Zr +3.55 (principal values +2.14, +2.83 and +5.68), S1 −0.84 (principal values −1.63, −0.80 and −0.10), S2 −0.79 (principal values −1.65, −0.72 and 0.00), S3 −1.92 (principal values −2.40, −2.23 and −1.12).", "Static permittivity, with the ions free and the cell held: 15.4 along b, and from 5.95 to 9.18 in the plane of a and c, with a mean of 10.2. For a field straight across the layers it is 5.95. Of the 3.19 that the ions add to the mean, 2.33 comes from the vibration at 242 cm⁻¹ (kinetic energy 50% Zr and 50% S) and 0.41 from that at 298 cm⁻¹ (59% S and 41% Zr). The lowest vibration that adds 0.1 or more is at 236 cm⁻¹ (100% S), and adds 0.22. The polar vibrations' mean frequency, weighted by what each adds and taken over inverse squares, is 251 cm⁻¹. That leaves out those under 236 cm⁻¹, which together add only 0.03.", "Optical vibrations at Γ, without the longitudinal shift, run from 83 to 537 cm⁻¹, and number 21. The lowest one's kinetic energy is 74% S and 26% Zr, and the highest one's 99% S. With the field that a long polar wave brings, the highest frequency in any direction is 537 cm⁻¹."]}, "run_times": {"this_calculation": ["Our DFT code, r²SCAN+rVV10 finite-difference Γ-point phonons with their ground state (8 atoms, 96 k-points): 19 s on 16 vCPUs (AMD EPYC).", "Our DFT code, r²SCAN DFPT permittivity and Born charges with their ground state (8 atoms, 96 k-points, 96-point k-mesh for the density and further k-points of its own for the field's response): 12 s on 16 vCPUs (AMD EPYC).", "Together these used 8.3 vCPU-minutes."]}}